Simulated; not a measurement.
{"formula": "ZrPt5Al", "space_group": "P4/mmm", "property": "plasma frequency and Fermi velocity", "method": {"name": "r²SCAN", "program": "The DFT code and BoltzTraP2 26.3.1", "known_error": "In our tests on 28 metals, its plasma frequencies missed the measured ones by 13% in the median and were mostly too high, most of all in the magnets Fe and FeSn, at 1.7 and 2.6 times the measured."}, "notes": ["BoltzTraP2 interpolated the bands from 405 irreducible k-points. The sums over the Fermi surface are at 300 K, without spin–orbit coupling. The plasma frequency is Drude's, unscreened. All electrons are taken to have one mean free path λ, which isn't calculated. Correlations that make electrons heavier are left out."], "structure": {"cell": {"a": 4.004, "c": 7.091}, "sites": [["Zr", "1a", 0, 0, 0], ["Pt", "1c", 0.5, 0.5, 0], ["Pt", "4i", 0, 0.5, 0.2848], ["Al", "1d", 0.5, 0.5, 0.5]], "relaxed_in": "r²SCAN", "starting_structure": "a calculated one from the Alexandria database"}, "values": {"plasma_frequency_eV": 4.35, "rms_fermi_velocity_1e5_m_per_s": 6.8, "resistivity_times_mean_free_path_1e-16_ohm_m2": 19.5, "lowest_plasma_frequency_eV": 2.94, "highest_plasma_frequency_eV": 4.9, "resistivity_times_mean_free_path_along_best_axis_1e-16_ohm_m2": 15.4, "resistivity_times_mean_free_path_along_worst_axis_1e-16_ohm_m2": 41.0}, "ground_state": {"method": "r²SCAN", "program": "dft", "energy_above_hull_meV_per_atom": 13, "magnetic_order": "none"}, "notes_on_the_results": {"notes": ["The plasma frequency is 4.90 eV in the ab plane and 2.94 along c, with a root mean square of 4.35. On their own k-mesh, these sums have 0.25 states per eV and atom at the Fermi level.", "The resistivity times λ is 15.4 × 10⁻¹⁶ Ω m² in the ab plane and 41.0 along c, with a harmonic mean of 19.5."]}, "run_times": {"this_property": ["r²SCAN single point with band energies, 2 runs (7 atoms, 384 k-points): 38 s (bands at 75 k-points) and 41 s (bands at 175 k-points) on 4 vCPUs (Intel Xeon).", "r²SCAN single point with band energies, 3 runs (7 atoms, 384 k-points): from 15 s to 18 s (both of those: bands at 320 k-points) on 16 vCPUs (Intel Xeon), summing to 49 s.", "BoltzTraP2, band interpolation and Boltzmann transport, 3 runs (7 atoms, 6 bands): from 11 s (75 irreducible k-points) to 13 s (175 irreducible k-points) on 4 vCPUs (AMD EPYC), summing to 35 s.", "Together these used 21 vCPU-minutes."]}}